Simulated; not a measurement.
{"title": "A matched pair for the selective deposition of Mo: Mo(cht)(CO)₃, with EtOH as the inhibitor, on Mo(110) and on Si₃N₄", "precursor": "Mo(cht)(CO)₃ [tricarbonyl(cycloheptatriene)molybdenum]", "inhibitor": "EtOH [ethanol]", "co-reactant": "H₂ [hydrogen]", "series": ["Selective deposition: each precursor, after EtOH [ethanol], on two surfaces. The first is bare Mo(110), and the second is amorphous Si₃N₄ with 4.3 NH₂ and 4.3 NH per nm²", "Selective deposition: Mo(cht)(CO)₃ [tricarbonyl(cycloheptatriene)molybdenum], after each inhibitor, on two surfaces. The first is bare Mo(110), and the second is amorphous Si₃N₄ with 4.3 NH₂ and 4.3 NH per nm²"], "method": "Plane-wave PAW DFT, on periodic slabs. Learned potentials quenched any glass and proposed the poses and paths, and r²SCAN+rVV10 refined the lowest, so it gives the structures, bond lengths and charges. The other functionals' energies are single points on those structures, with hybrids only where the slab has a gap. A lower pose or path may exist, and only a few sorts of first reaction were searched. On a layer those were up to three sorts at what is left of the surface, and one attack on the inhibitor.", "known_errors": "Such calculations failed our test of whether they predict a measured selectivity. A kinetic rule, which we fixed beforehand, turned their energies into a call of growth on one surface, on the other, or with no selectivity. It was right for 22 of 50 published cases (44%), where always saying “no selectivity” is right for 25. Of the 25 selective cases it got 6 and had 3 backwards, and it called 9 of the other 25 selective. Where all the functionals agreed it was right for 19 of 38. On 24 further cases it got 11, as does that same guess. This tests the slabs, the energies and that rule together, and says nothing of any one energy's accuracy. The simpler comparisons of rates that are given here weren't tested themselves, and neither they nor the methods' agreement should be read as a forecast of whether or where a film grows. Each surface is one small, ideal patch, which is taken to stay as it is. A rate is that of the most reactive site that was found, however scarce, so a face with few such sites can seem as reactive as one with many. Steps, grain boundaries, dirt, later reactions, the precursor's decomposition in the gas and the growth of nuclei are left out, so a ratio of first steps' rates isn't a film's selectivity. This method's transition states missed our check against measurements: r²SCAN+rVV10 put 18 of 19, mostly of small molecules on silicon and metals, lower against the gas than experiments do, and was off by 0.38 eV on average (76% of their mean size, or 3.7 decades in a rate at 250 °C), and rev-vdW-DF2 by 0.30 eV (59%). A second check judged r²SCAN+rVV10's mean errors by pass marks that we fixed beforehand. Its measurements are mostly of small molecules, and its desorptions mostly of weakly bound ones, near 200 K. The 55 free-energy barriers to desorption from metals were 22% off, mostly too high, which passes, but is no better than guessing one value for all (rev-vdW-DF2 was 30% off, mostly too low, and misses). Without Au and Ag r²SCAN+rVV10's error is 32%, which would miss. The 31 on bare oxides and graphite were 18% off, which passes (rev-vdW-DF2 was 29% off, and misses). The 20 prefactors of desorption were 1.5 decades off, mostly too high, which only just passes, but is no better than guessing one value for all. The 16 free-energy barriers to a first reaction on metals were 26% off, mostly too low, which misses (rev-vdW-DF2 was 26% off, mostly too low, and misses). The 14 free-energy barriers to a layer's decomposition on metals were 51% off, mostly too high, which misses, and is no better than guessing one value for all (rev-vdW-DF2 was 50% off, and misses). The worst was four times too high, in a perfect layer that left its fragments no free site, and 3 more layers gave no value. The 10 chances that a precursor reacts at a collision were 4.2 decades off, too high in 8, which misses, and is no better than guessing one value for all (rev-vdW-DF2 was 4.0 decades off, too high in 8, and misses). About half of those references are our estimates from the dose that saturates a face, whereas the calculation is for its best site. The 12 chances that H₂ or CH₄ reacts at a collision with a metal were 1.6 decades off, too high in 12, which passes (rev-vdW-DF2 was 1.0 decades off, too high in 10, and passes). The 43 full layers' densities were 27% off, which misses. On metals the outcome was right for 42 of 43 molecules that react on heating, and 18 of 27 that leave whole, which misses. Another 5 of its slowest cases hadn't ended. No rate was checked for a precursor of Mo, Ru or Hf, on a native oxide, or for any precursor on a layer. The Si₃N₄ slab isn't in its lowest form. The values here count from the slab as it was prepared, unless they say otherwise.", "definitions": "Energies are electronic ones, in eV, with no zero-point term. A binding energy, a top and a reaction energy count from the surface and the molecule apart, and are negative where they lie lower. A reaction's top is its highest saddle, or what stands in for one, and its products may lie higher still. Its barrier is that top above the whole molecule's bound state, as it's given. No barrier was searched between that state and the gas or a path's start, so the desorption barrier is taken as the binding's size. A reaction's values are those of the site where its path was followed, and its product may lie lower at another. A table of the fastest reaction's rates takes each method's own fastest at each temperature. But on a layer each reaction's way in from the gas was followed too, and gives the top where it's the harder step. A layer's loss counts from the intact layer, with any co-reactant apart. It's that of one of the better-held molecules, so a weaker one may go sooner, and the last ones later. A method that has no value for it is given r²SCAN+rVV10's in the fates. Those and the uptakes are a freshly dosed layer's, before any co-reactant. A star marks what is bound to the surface, and ·H a molecule or ligand that has taken up a hydrogen.", "rates": {"about": "Rates are by transition-state theory, from each named method's energies on r²SCAN+rVV10's structures, with a value for each temperature. The spread is the range of the methods' logarithms. rev-vdW-DF2 and optB88-vdW are close kin, so their agreement shows little. Gases are ideal, with their translation, rigid rotation, symmetry number and spin. Calculated vibrations are r²SCAN+rVV10's harmonic ones, of the whole molecule and of the surface's light atoms that it engages. A small imaginary one counts as real, and any under 50 cm⁻¹ is raised to that. Estimated vibrations come from a rule of ours, which turns a gas's rigid motions into soft vibrations and is fitted to calculated ones, so their prefactors are only typical ones. On 919 calculated states, most of them outside that fit, it misses the free energy's thermal part by 12% on average (about 13-fold in a rate at 280 °C), and by far more with bulky ligands, so it's shifted to match a like calculated state where there is one. For a bulky precursor that is bonded or reacting on an insulator's layer, that shift instead comes from fits of ours to how tightly its structure is held, made on about 4,000 calculated states. With each face left out in turn, they miss those states' thermal part by 5% on average (about threefold in a rate at 250 °C). They're less sure in the most crowded states, and at a top that is no saddle. On a conductor's layer the same fits are used, and are less sure, since they were made on insulators. They're corrected there by half of their mean miss on the clean face, for that precursor or else for others. Every site is taken to cover 0.2 nm², to match the calculated one, to ignore its neighbours and to trap each molecule that strikes it while it's empty. Desorption follows from that by detailed balance. “At once” marks a constant over kT/h, about 10¹³ s⁻¹, where this theory fails and no spread is given. A reaction's rate is how fast an unreacted site is converted for good, if that were its only reaction. A product can fall back until its by-product leaves, or until a further step uses it up, which is assumed to take a second. Only the time that a site spends unreacted is counted, so a rate can exceed that step's. A layer's group that leaves as a molecule counts as lost only once it's in the gas. An H atom that splits off an arriving molecule on a metal is assumed not to return. The rate includes the wait for a molecule, so it can't exceed the collisions, and methods that all reach that limit may still differ on the barrier. Tunnelling, other conformers and a weakly bound molecule's free gliding are left out, so the spread isn't the whole error. These are single steps on an ideal face, and not rates of growth.", "celsius": [150, 250, 350], "pressures_Pa": {"precursor": 10, "inhibitor": 100, "co-reactant": 100}}, "surfaces": {"Mo(110)": {"is": "bare Mo(110)", "work_function_eV": {"r²SCAN+rVV10": 4.74}}, "Si₃N₄": {"is": "amorphous Si₃N₄ with 4.3 NH₂ and 4.3 NH per nm²", "note": "This is one patch of 1.2 nm² of one glass, whose sites differ from each other and from other patches'. Its top has tetrahedra that share an edge, which may be unusually reactive.", "slab's_band_edges_from_the_vacuum_eV": {"r²SCAN+rVV10": {"highest_filled": -4.53, "lowest_empty": -0.76}, "HSE06-D3(BJ)": {"highest_filled": -5.15, "lowest_empty": -0.75}}}}, "precursor_on_the_clean_surfaces": {"Mo(110)": {"cell": "1.12 nm², 64 atoms before the gas, 3×3 k-points and 540 eV", "doubts": ["Some of these results are doubtful; see the notes after them."], "whole_molecule": {"held_by": "4 bonds between its Mo and the face's Mo, 10 bonds between its C and the face's Mo and 4 bonds between its O and the face's Mo", "shortest_distances_Å": {"its Mo to the face's Mo": 2.72, "its C to the face's Mo": 2.2, "its O to the face's Mo": 2.12}, "its_most_stretched_bond": "Mo–C, by 48%", "bader_charge_of_the_bound_molecule_e": -2.9, "binding_energy_eV": {"r²SCAN+rVV10": -5.95, "rev-vdW-DF2": -5.33, "optB88-vdW": -4.95, "spread": "1.00 eV (17%)"}, "vibrations": "calculated", "desorption": {"log10_prefactor_per_second_at_250_C": 20.7, "log10_rate_constant_per_second": {"r²SCAN+rVV10": [-52.1, -38.1, -28.7], "rev-vdW-DF2": [-44.7, -32.1, -23.7], "optB88-vdW": [-40.2, -28.5, -20.6], "spread": [11.9, 9.6, 8.1]}}}, "fastest_reaction_by_r²SCAN+rVV10_at_250_C": {"equation": "Mo(cht)(CO)₃ → Mo(cht)(CO)₂* + CO*", "doubts": ["Some of these results are doubtful; see the notes after them."], "sort": "scission of its Mo–CO bond", "lengths_at_its_top_Å": {"Mo–C, parting": 2.58}, "bader_charge_of_the_gas's_atoms_at_its_end_e": -3.26, "reaction_energy_eV": {"r²SCAN+rVV10": -6.26, "rev-vdW-DF2": -5.57, "optB88-vdW": -5.29, "spread": "0.97 eV (15%)"}, "vibrations": "calculated", "log10_prefactor_per_second_at_250_C": 12.4, "notes_on_the_results": {"doubts": ["By r²SCAN+rVV10 at 250 °C its product mostly falls back, so its rate rests on the assumed further step, and would be higher if that is quicker, as when its parts move apart on the metal or one of them desorbs.", "One of its bonds parts where no saddle was located, so its saddle is that of another stage.", "Its reaction energy is that of a lower form of the product, to which no way was calculated."]}}, "notes_on_the_results": {"doubts": ["The bound molecule has a bond far longer than in the gas (Mo–C, by 48%), so it's only loosely called whole. Its binding, and the barriers that count from it, are those of a molecule that has already opened or partly come apart."]}}}, "inhibitor_on_the_clean_surfaces": {"Mo(110)": {"cell": "1.12 nm², 64 atoms before the gas, 3×3 k-points and 540 eV", "whole_molecule": {"held_by": "2 bonds between its O and the face's Mo", "shortest_distances_Å": {"its O to the face's Mo": 2.36}, "its_most_stretched_bond": "C–O, by 3%", "bader_charge_of_the_bound_molecule_e": -0.04, "binding_energy_eV": {"r²SCAN+rVV10": -1.08, "rev-vdW-DF2": -0.92, "optB88-vdW": -0.96, "spread": "0.16 eV (15%)"}, "vibrations": "calculated", "desorption": {"log10_prefactor_per_second_at_250_C": 16.7, "log10_rate_constant_per_second": {"r²SCAN+rVV10": [4.9, 7.1, 8.7], "rev-vdW-DF2": [6.8, 8.7, 10.0], "optB88-vdW": [6.4, 8.4, 9.7], "spread": [1.9, 1.6, 1.3]}}}, "fastest_reaction_by_r²SCAN+rVV10_at_250_C": {"equation": "EtOH → OEt* + H*, by O–H scission", "sort": "scission of its O–H bond", "lengths_at_its_top_Å": {"O–H, parting": 1.18}, "bader_charge_of_the_gas's_atoms_at_its_end_e": -1.13, "vibrations": "calculated", "log10_prefactor_per_second_at_250_C": 13.0}, "other_reactions": [{"equation": "EtOH → C₂H₅O* + H*, by C–H scission"}]}, "Si₃N₄": {"cell": "1.16 nm², 105 atoms before the gas, 1×1 k-points and 540 eV", "whole_molecule": {"held_by": "1 hydrogen bond between its H and the face's N and 2 hydrogen bonds between its O and the face's H", "shortest_distances_Å": {"its H to the face's N": 1.91, "its O to the face's H": 2.01}, "bader_charge_of_the_bound_molecule_e": -0.04, "binding_energy_eV": {"r²SCAN+rVV10": -0.88, "rev-vdW-DF2": -0.81, "optB88-vdW": -0.9, "HSE06-D3(BJ)": -0.88, "ωB97M-V": -0.84, "spread": "0.09 eV (10%)"}, "vibrations": "calculated", "desorption": {"log10_prefactor_per_second_at_250_C": 16.6, "log10_rate_constant_per_second": {"r²SCAN+rVV10": [7.3, 9.1, 10.3], "rev-vdW-DF2": [8.1, 9.7, 10.8], "optB88-vdW": [7.1, 8.9, 10.1], "HSE06-D3(BJ)": [7.4, 9.1, 10.3], "ωB97M-V": [7.8, 9.5, 10.6], "spread": [1.0, 0.8, 0.7]}}}, "fastest_reaction_by_r²SCAN+rVV10_at_250_C": {"equation": "EtOH → OEt* + H*, by O–H scission, opening one of the face's Si–N bonds", "doubts": ["Some of these results are doubtful; see the notes after them."], "sort": "scission of its O–H bond", "lengths_at_its_top_Å": {"O–H, parting": 1.87, "N–Si, parting": 1.9, "H–N, forming": 1.02, "O–Si, forming": 2.41}, "bader_charge_of_the_gas's_atoms_at_its_end_e": -0.49, "vibrations": "calculated", "log10_prefactor_per_second_at_250_C": 11.8, "notes_on_the_results": {"doubts": ["Its reaction energy is that of a lower form of the product, to which no way was calculated."]}}, "other_reactions": [{"equation": "NH₂* + EtOH → OEt* + NH₃", "r²SCAN+rVV10": {"reaction_energy_with_the_by_product_in_the_gas_eV": -0.73}}]}}, "inhibitor_layers": {"Mo(110)": {"form": "a layer of C₂H₅O from EtOH, held by O–Mo bonds (EtOH → C₂H₅O* + ½ H₂)", "molecules_in_the_cell": 9, "molecules_per_nm2": 5.9, "height_Å": 4.6, "bonds_to_the_face": {"O–Mo": {"for_each_molecule": 2.9, "mean_Å": 2.21}}, "share_of_the_face_hidden_from_above": 0.95, "widest_opening_from_above_Å": 1.1, "widest_opening_with_one_missing_Å": 2.2, "energy_of_adding_the_first_eV": {"r²SCAN+rVV10": -2.02, "rev-vdW-DF2": -1.87, "optB88-vdW": -1.95, "spread": "0.15 eV (7%)"}, "loss_by_heat": {"equation": "C₂H₅O* → C₂H₅* + O*", "doubts": ["Some of these results are doubtful; see the notes after them."], "reaction_energy_eV": {"r²SCAN+rVV10": -0.83, "rev-vdW-DF2": -0.69, "optB88-vdW": -0.66, "spread": "0.17 eV (20%)"}, "vibrations": "calculated and estimated", "log10_rate_of_crossing_its_top_per_molecule_per_second": {"r²SCAN+rVV10": [2.5, 4.6, 6.1], "rev-vdW-DF2": [3.3, 5.2, 6.6], "optB88-vdW": [3.4, 5.3, 6.6], "spread": [0.9, 0.7, 0.5]}, "notes_on_the_results": {"doubts": ["In C₂H₅O* → C₂H₅* + O* nothing was followed to the gas. Its products were reached by no joined path, and may still lie far above their lowest places. So the molecule may decompose nearly as fast as it crosses that top.", "Its reaction energy is that of a lower form of the product, to which no way was calculated.", "The layer is crowded, in that its weakest molecule gains 1.0 eV less than a lone one in r²SCAN+rVV10. Any one molecule's loss can relieve that, so a fast loss may only thin the layer."]}}}, "Si₃N₄": {"form": "a layer of C₂H₅O and H from EtOH, held by O–Si bonds, in which each molecule has opened one of the face's own bonds (EtOH → C₂H₅O* + H*)", "doubts": ["Some of these results are doubtful; see the notes after them."], "molecules_in_the_cell": 2, "molecules_per_nm2": 1.7, "height_Å": 3.8, "bonds_to_the_face": {"O–Si": {"for_each_molecule": 1.0, "mean_Å": 1.65}}, "share_of_the_face_hidden_from_above": 0.34, "widest_opening_from_above_Å": 6.7, "widest_opening_with_one_missing_Å": 8.9, "face's_protons_left_in_the_cell": {"N–H": 17}, "energy_of_adding_the_first_eV": {"r²SCAN+rVV10": -1.98, "rev-vdW-DF2": -1.71, "optB88-vdW": -1.88, "HSE06-D3(BJ)": -1.9, "ωB97M-V": -1.98, "spread": "0.27 eV (14%)"}, "notes_on_the_results": {"doubts": ["By r²SCAN+rVV10 this form wouldn't be taken up in 100 s at 100 Pa and then stay for a second, between 100 and 300 °C, so the layer may not form.", "The layer that we call full hides 34% of the face, not counting the face's own groups, and has an opening 6.7 Å wide. One more molecule can be added, and only our criterion on its energy stops the layer there."]}}}, "precursor_on_a_full_layer": {"Mo(110)": {"note": "These take the layer as given, though r²SCAN+rVV10 doesn't show it to stay at 150 or 250 or 350 °C.", "cell": "1.54 nm², with 160 atoms in the slab and its layer, 2×2 k-points and a cutoff of 540 eV", "not_searched": ["The products of scission of its Mo–CO bond didn't keep their bonds as DFT relaxed them."], "whole_molecule": {"held_by": "no bond or hydrogen bond, going by distances", "shortest_distances_Å": {"its C to an inhibitor's H": 2.63}, "height_of_its_Mo_above_the_undisturbed_layer's_highest_heavy_atom_Å": 3.4, "bader_charge_of_the_bound_molecule_e": -0.22, "binding_energy_eV": {"r²SCAN+rVV10": -0.57, "rev-vdW-DF2": -0.51, "optB88-vdW": -0.75, "spread": "0.24 eV (42%)"}, "vibrations": "estimated", "desorption": {"log10_rate_constant_per_second": {"r²SCAN+rVV10": [12.5, "at once", "at once"], "rev-vdW-DF2": ["at once", "at once", "at once"], "optB88-vdW": [10.3, 11.8, 12.8]}}}, "notes_on_the_results": {"doubts": ["The whole precursor binds more strongly once it has entered between the inhibitors, which is listed as a reaction."]}}, "Si₃N₄": "It wasn't calculated, since this layer isn't shown to stay at any of these temperatures, by any of the methods."}, "precursor_on_a_layer_with_one_molecule_missing": {"Mo(110)": {"note": "These take the layer as given, though r²SCAN+rVV10 doesn't show it to stay at 150 or 250 or 350 °C.", "cell": "1.54 nm², with 152 atoms in the slab and its layer, 2×2 k-points and a cutoff of 540 eV", "not_searched": ["The products of scission of its Mo–CO bond didn't keep their bonds as DFT relaxed them."], "whole_molecule": {"held_by": "no bond or hydrogen bond, going by distances", "shortest_distances_Å": {"its O to an inhibitor's H": 2.54}, "height_of_its_Mo_above_the_undisturbed_layer's_highest_heavy_atom_Å": 3.3, "bader_charge_of_the_bound_molecule_e": -0.33, "binding_energy_eV": {"r²SCAN+rVV10": -0.61, "rev-vdW-DF2": -0.5, "optB88-vdW": -0.71, "spread": "0.21 eV (34%)"}, "vibrations": "estimated", "desorption": {"log10_rate_constant_per_second": {"r²SCAN+rVV10": [12.0, "at once", "at once"], "rev-vdW-DF2": ["at once", "at once", "at once"], "optB88-vdW": [10.8, 12.2, 13.1]}}}, "notes_on_the_results": {"doubts": ["The whole precursor binds more strongly once it has entered between the inhibitors, which is listed as a reaction.", "The search met a form of the layer that lies 0.16 eV below the one that it was given, and its energies count from that."]}}, "Si₃N₄": "It wasn't calculated, since this layer isn't shown to stay at any of these temperatures, by any of the methods."}, "comparison": {"about": "These are calculated steps on ideal slabs, and no forecast of whether or where a film grows, even where the methods agree. A rule that we built on such steps called 22 of 50 published cases of selective deposition rightly (44%), where always saying “no selectivity” gets 25. What follows comes from the same states as the rates above. The precursor's uptake is how often an empty site gains it for at least a second. Where the bound molecule stays that long, every collision is assumed to count, less any that a calculated saddle before that state turns back. Otherwise it's the collisions times the chance of its likeliest reaction that leaves its central atom there. It has a range where a product can fall back or carry that atom off, or where the whole molecule, if it ignored its neighbours, would fill most sites but leaves within a second, as the further step that uses that state up takes a second or no time. Where r²SCAN+rVV10 has a by-product leave within that second, its calculated exit is the further step, and gives no range. By our own criterion the inhibitor stays where a lone molecule takes the layer's form within 100 s at 100 Pa, and then can't return to the gas within a second. A form that loses an H to a metal, or an acidic one to a bare metallic nitride's N or a metal's adsorbed O (whose hop to the metal is assumed), stays instead unless it's over 0.2 eV uphill in free energy, with that H adsorbed or gone as H₂ at 0.1 Pa, and always where we lack the H's energy. The layer is then taken to be complete, unless heat removes one of its molecules, or takes one over the top of a scission on a metal (other than a β hydrogen's), within a second, which may only thin it, and the precursor then has no rate. Nor has it where a form that wouldn't last crosses such a top, or loses one of two fragments other than H, sooner than it returns to the gas. Otherwise, where no form stays the surface is taken to be clean, though a few molecules may still break there, and where only another form does, whose layer wasn't calculated, the precursor has no rate. A layer is full by our own cut-off on what a further molecule gains, and a missing molecule's site is as it was before the inhibitor came. Further bonds, cross-links and reactions of a molecule's leftover ligands are left out, and only a few sorts of loss were searched. A form that has given off a by-product is assumed not to return, though on a hydroxylated oxide it might, by taking a neighbouring OH's proton.", "the_inhibitor's_fate": {"Mo(110)": {"r²SCAN+rVV10": ["thins or decomposes", "thins or decomposes", "thins or decomposes"], "rev-vdW-DF2": ["thins or decomposes", "thins or decomposes", "thins or decomposes"], "optB88-vdW": ["thins or decomposes", "thins or decomposes", "thins or decomposes"]}, "Si₃N₄": {"r²SCAN+rVV10": ["doesn't stay by the paths that were found", "doesn't stay by the paths that were found", "doesn't stay by the paths that were found"], "rev-vdW-DF2": ["doesn't stay by the paths that were found", "doesn't stay by the paths that were found", "doesn't stay by the paths that were found"], "optB88-vdW": ["doesn't stay by the paths that were found", "doesn't stay by the paths that were found", "doesn't stay by the paths that were found"], "HSE06-D3(BJ)": ["doesn't stay by the paths that were found", "doesn't stay by the paths that were found", "doesn't stay by the paths that were found"], "ωB97M-V": ["doesn't stay by the paths that were found", "doesn't stay by the paths that were found", "doesn't stay by the paths that were found"]}}, "log10_of_the_precursor's_uptake_on_Mo(110)_over_that_on_Si₃N₄": {"without the inhibitor": {"r²SCAN+rVV10": ["6.9 to 13.5", "6.8 to 12.0", "6.7 to 11.0"], "rev-vdW-DF2": ["7.5 to 15.4", "7.3 to 13.5", "7.2 to 12.2"], "optB88-vdW": ["4.8 to 12.3", "5.1 to 11.0", "5.3 to 10.1"], "spread": [3.1, 2.5, 2.1]}}, "at_250_C": {"the inhibitor": "By r²SCAN+rVV10, on Mo(110) the inhibitor thins or decomposes, and on Si₃N₄ it doesn't stay by the paths that were found. On Mo(110) heat breaks up a better-held molecule of the layer in very roughly 10^-5 s (C₂H₅O* → C₂H₅* + O*, -0.8 eV), though its fragments may rejoin. What that leaves can differ from the calculated gap. On Si₃N₄ the inhibitor would react in about 10^3.8 s, so a longer dose or a slightly lower barrier would leave some of it. ", "without the inhibitor": "By r²SCAN+rVV10, on Mo(110) the precursor binds by 5.9 eV and stays, and is assumed to be taken up at every collision, which is an upper limit, as any barrier on its way in is left out. On Mo(110) its bound state already has a bond far longer than in the gas, and so is partly reacted. On Si₃N₄ the precursor is taken up by reacting (Mo(cht)(CO)₃ → Mo(cht)(CO)₂* + CO), at about 10^-8 s⁻¹, or at very roughly 10^-3 s⁻¹ if the product of another path (N–H* + Mo(cht)(CO)₃ → N–Mo(CO)₃(cht·H)*), which can fall back, is used up at once. Its calculated uptake is at least tenfold faster on Mo(110) by all 3 methods."}}, "run_times": {"about": "Measured hours of all the calculations that this pair draws on, most of which other records share. A card is a GPU.", "programs": ["dft", "dft", "PET-MAD-S 1.6.0", "simple-dftd3 1.7"], "r²SCAN+rVV10": {"core_hours": 1895.95, "card_hours": 0.48}, "rev-vdW-DF2": {"core_hours": 187.38}, "optB88-vdW": {"core_hours": 221.85}, "HSE06-D3(BJ)": {"core_hours": 3.63, "card_hours": 0.11}, "ωB97M-V": {"core_hours": 15.18, "card_hours": 0.21}, "searches, and other runs": {"core_hours": 698.39, "card_hours": 0.29}}}